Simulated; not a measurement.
{"formula": "CrMnB4", "space_group": "Immm", "property": "magnetic ground state among collinear orders", "method": {"name": "r²SCAN", "program": "dft", "known_error": "On metals of V to Ni other than oxides and halides in our tests, it told rightly whether a magnet has a net moment or is an antiferromagnet in 82 of 96, made strong magnets' net moments 14% too large on average, and gave moments to 13 of 22 that have no magnetic order. Its competing phases and elements may have used any of our builds. Put on one zero, their energies agreed within 0.13 meV per atom in nine of ten, but about one magnetic run in fifty ended in another state."}, "notes": ["The moments are spins alone, and a site's is that within a sphere whose radius is about 0.4 of its atom's shortest bond.", "r²SCAN puts the magnetic metals Cr, Fe and Co too low in energy beside many of their compounds, so one that has been made can seem unstable, most of all where that element is among its competing phases.", "Plain r²SCAN's moments in the antiferromagnetic metals that we tested were about right where the measured ones are large, but 1 to 2 μB too high where those are about 2 μB or less. Plain r²SCAN also gives moments, small or large, to many metals that have no magnetic order."], "caution": "Some of these results are doubtful; see the notes after them.", "structure": {"cell": {"a": 3.003, "b": 5.218, "c": 6.04}, "sites": [["Cr", "2a", 0, 0, 0], ["Mn", "2c", 0.5, 0.5, 0], ["B", "8l", 0, 0.3334, 0.2513]], "relaxed_in": "r²SCAN", "starting_structure": "a calculated one from the Open Quantum Materials Database"}, "values": {"magnetic_order": "antiferromagnetic", "kind_of_order_is_decided_in_this_method": true, "net_moment_μB_per_formula_unit": 0.0, "site_moments_μB": {"Cr": [2.16, -2.16], "Mn": [2.93, -2.93]}, "list_of_orders": [{"order": "the ground state's order (spins opposed in none of the Cr–Cr pairs at 2.98 Å, none of the Cr–Mn pairs at 2.98 Å, all at 3.05 Å and none of the Cr–Cr pairs at 5.17 Å)", "energy_meV_per_magnetic_atom": -56}, {"order": "spins opposed in none of the Cr–Cr pairs at 2.98 Å, none of the Cr–Mn pairs at 2.98 Å, half at 3.05 Å and none of the Cr–Cr pairs at 5.17 Å", "energy_meV_per_magnetic_atom": -35}, {"order": "parallel spins", "energy_meV_per_magnetic_atom": 0}, {"order": "spins opposed in all of the Cr–Cr pairs at 2.98 Å, half of the Cr–Mn pairs at 2.98 Å, none at 3.05 Å and all of the Cr–Cr pairs at 5.17 Å", "energy_meV_per_magnetic_atom": 71}, {"order": "Cr opposed to Mn (spins opposed in none of the Cr–Cr pairs at 2.98 Å, all of the Cr–Mn pairs at 2.98 Å, all at 3.05 Å and none of the Cr–Cr pairs at 5.17 Å)", "energy_meV_per_magnetic_atom": 130}]}, "ground_state": {"method": "r²SCAN", "program": "dft", "energy_above_hull_meV_per_atom": 9}, "notes_on_the_results": {"notes": ["By their coarse meshes of k-points, the list's energies can be several meV off.", "Spins are opposed in 1/3 of the Cr–Mn pairs at 3.01 Å and in all at 4.26 Å. The spins form alternating (001) layers, 3.0 Å apart.", "This is the lowest state found from 17 collinear starts. The list's distances and energies, per Cr or Mn atom, are from rougher runs with fewer k-points, on the structure relaxed from parallel spins. With the two compared states relaxed and with the full k-points, this state lies 66 meV per Cr or Mn atom below parallel spins. The list leaves out further states, from +53 up."]}}